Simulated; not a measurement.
{"material": "rutile TiO₂ with 1 Dy for Ti and 1 F for O in 8 formula units, in the lowest arrangement found, stress-free", "wanted": "its permittivity, soft modes and gap, as a capacitor's dielectric", "series": ["rutile TiO₂ with 1 M for Ti and 1 F for O in 8 formula units, in the lowest arrangement found, stress-free: M changes", "rutile TiO₂ with 1 Dy for Ti in 8 formula units, made neutral, in the lowest arrangement found, stress-free: what makes it neutral changes", "rutile TiO₂ with n times 1 Dy for Ti and 1 F for O, in the lowest arrangement found, stress-free: the share changes"], "method": "Plane-wave PAW DFT in VASP 6.6.1 (a patched build, r10 and r13), at 0 K and without spin, in a neutral periodic cell, Ti₇DyO₁₅F. It has a cutoff of 600 eV, mostly the GW potentials, a correction for Pulay stress, and 16 k-points, moved a quarter of a step off Γ. The 4f shell of Dy is held in the core. The learned potential PET-MAD relaxed all 5 distinct arrangements of the added and missing atoms. It then searched for distortions from 184 shaken starts, and PBEsol relaxed its lowest 6 minima and went on from the lowest. The arrangements had two searches, of which the second and longer favoured symmetric ones, and replaced the first only if PBEsol put it 3 meV per formula unit lower. Each functional relaxed the atoms and the lattice itself, and went on downhill wherever a vibration at Γ was unstable, alone or with a strain, whose stiffness was taken from the learned potential. So only distortions with this cell's period were tried. Force constants are by central differences: along all 69 directions in PBEsol, and along the soft and polar ones (11 in r²SCAN+rVV10 and 17 in the LDA) in the others, with PBEsol's between the rest. Optical permittivities and Born charges are by perturbation theory, which VASP doesn't have for meta-GGAs. So each permittivity that is labelled r²SCAN+rVV10 has that functional's structure and forces, but PBEsol's optical part and Born charges on that structure. For fields of 1 MV/cm, the atoms are relaxed at fixed strain under the field's forces on their zero-field Born charges, with the symmetry that the field leaves. Gaps are on a finer mesh through Γ. A hybrid's is for the r²SCAN+rVV10 structure, as PBEsol's gap there plus the hybrid's change from it on a coarse mesh. The dielectric-dependent hybrid is PBE0 with its share of exact exchange set to 1 over PBEsol's mean optical permittivity there.", "definitions": "Permittivities are relative and at fixed strain, for one domain with classical ions at 0 K, and have no part from moving walls, hopping defects or carriers. a, b and c are the conventional axes of the ideal rutile structure, as this cell deforms them. Where it shears them, values along a, b and c are along the three perpendicular directions that lie nearest to them. A mean is a third of the trace. A numerical range is for every force constant being 0.1 eV/Å² stiffer or softer, and a permittivity is given as over a value where a direction that carries a dipole is too flat to resolve. The permittivity between two fields is the change in electric displacement over the change in field, each applied to the relaxed cell. An axis's soft mode is the lowest transverse vibration that gives at least a tenth of the ions' permittivity along it, or else the one that gives most. Where several give about a tenth, a slight change in the forces can change which that is. A negative frequency is an imaginary one. A polar distortion is one that allows a polarisation which the ions on their ideal sites wouldn't, and may be only a dopant's off-centring. Shifts are from the nearest ideal sites, less the anions' mean shift. Their polarisation has no part from the electrons, and includes that of the atoms that move around a dopant or vacancy, which isn't ferroelectricity. Space groups hold within 0.012 Å, and coordinations are Hoppe's effective ones. A cell's framework is the bonds of the cations on Ti's sites, up to 1.3 times each one's mean length. The cell counts as its phase while it keeps most of the ideal framework's bonds, gains few others, and keeps roughly its shape, so it may be tilted, distorted, or rebuilt around a dopant.", "known_errors": ["Against measurements, where the first method is judged by marks that were set beforehand. In these checks alone, a cell with any polar distortion counts as having a 1/ε of 0, since none of the measured crystals is ferroelectric.", "1/ε of rutile, anatase, SnO₂ and GeO₂ at room temperature, in r²SCAN+rVV10, PBEsol and the LDA: 7 values are off by a mean 27%, 31% and 21%, or with signs −23%, −31% and −19% (mark 20%). That misses.", "1/ε of rutile, titanates and BaZrO₃ under 50 K, in r²SCAN+rVV10, PBEsol and the LDA: 6 values are off by a mean 32%, 49% and 31%, or with signs −27%, −49% and −2.7% (mark 20%). That misses.", "1/ε between undoped oxides or their axes, in r²SCAN+rVV10, PBEsol and the LDA: 20 changes are off by 23%, 24% and 26% of their mean size (mark 50%); the sign is right in 20, 20 and 20 of 20 (mark 80%). That passes. Scored again afterwards, with each polar cell's own permittivity: 20 changes are off by 24%, 26% and 26% of their mean size; the sign is right in 20, 19 and 20 of 20.", "1/ε with doping or alloying, in rutile, perovskites and MgO, where Al in rutile has only a sign, in r²SCAN+rVV10, PBEsol and the LDA: 7 changes are off by 132%, 122% and 136% of their mean size (mark 50%); the sign is right in 8, 5 and 7 of 10 (mark 80%). That misses. Scored again afterwards, with each polar cell's own permittivity: 7 changes are off by 62%, 72% and 63% of their mean size; the sign is right in 8, 6 and 7 of 10.", "SrTiO₃'s permittivity between ±1 MV/cm at room temperature, from a fit that is probably extrapolated, and which of two directions in rutile a field lowers more, in r²SCAN+rVV10, PBEsol and the LDA: 1 value is off by 39%, 54% and 17%, or with signs 39%, 54% and 17% (mark 30%); the sign is right in 1, 1 and 1 of 1 (mark 100%). That misses.", "Undoped oxides' soft modes at room temperature, in r²SCAN+rVV10, PBEsol and the LDA: 11 values are off by a mean 17%, 27% and 15%, or with signs −14%, −27% and −9% (mark 15%). That misses.", "Undoped oxides' lattice constants at room temperature, in r²SCAN+rVV10, PBEsol and the LDA: 12 values are off by a mean 0.2%, 0.3% and 1.2%, or with signs −0.2%, −0.3% and −1.2% (mark 0.5%). That passes.", "Undoped oxides' optical permittivity, which for the first method is PBEsol's on its structure, in r²SCAN+rVV10, PBEsol and the LDA: 7 values are off by a mean 15%, 16% and 15%, or with signs 15%, 16% and 15% (mark 10%). That misses.", "Undoped oxides' gaps, mostly optical ones, in HSE06, the dielectric-dependent hybrid, r²SCAN+rVV10, PBEsol and the LDA: 18 values are off by a mean 8%, 6%, 29%, 42% and 40%, or with signs −2.6%, 3.0%, −29%, −42% and −40% (mark 10%); 11 changes are off by 38%, 20%, 38%, 48% and 43% of their mean size (mark 50%); the sign is right in 10, 11, 10, 9 and 10 of 11 (mark 80%). That passes.", "Undoped rutile TiO₂ is much too soft here. Its permittivity in r²SCAN+rVV10 is about 270 along a and 440 along c, against a measured 90 and 167 at room temperature, and 115 and 251 at 4 K (Samara and Peercy). So it probably turns polar too readily with strain or dopants. In PBEsol even the stress-free crystal distorts, by its vibration at (½, ½, ¼), which the real one doesn't.", "A ferroelectric cell's permittivity is that of one frozen domain. So a dopant or strain that makes it more polar can lower it here, and yet raise it at room temperature, by bringing the Curie point nearer. No such permittivity has a check against measurements.", "A finer k-mesh moved a soft mode's force constant by up to 0.1 eV/Å² in rutile, anatase and SrTiO₃, which is about 3% of a permittivity of 100, and 30% of one of 1,000. Equivalent axes can differ by as much. Four cases were repeated whole on finer meshes, which moved their gaps by under 1%.", "In the first 63 repeats in Quantum ESPRESSO, with other potentials, PBEsol's 1/ε differed by a median 3%. Soft crystals differed more: KTaO₃'s permittivity was about 330 here and 2,500 there, and BaO's 109 and 75.", "A doped cell is one arrangement, and not an average over them. So the arrangement, and the cell's shape, can decide the sign of a change, and of a trend with the share.", "The learned potential slightly favours polar forms. Of the first 135 cells that were searched again from another seed, two ended lower, by 1 and 4 meV per formula unit. "], "doubts": ["Some of these results are doubtful; see the notes after them."], "static_permittivity_along_a_b_c": {"r²SCAN+rVV10": [69.1, 69.1, 62.6], "PBEsol": [61.4, 61.4, 60.8], "LDA": ["over 71", "over 71", 63.0]}, "mean_static_permittivity": {"r²SCAN+rVV10": 66.9, "PBEsol": 61.2, "LDA": "over 68"}, "principal_static_permittivities": {"r²SCAN+rVV10": [32.0, 62.6, 106], "PBEsol": [24.6, 60.8, 98.1], "LDA": [37.3, 63.1, "over 110"]}, "optical_permittivity_along_a_b_c": {"PBEsol on the r²SCAN+rVV10 structure": [6.15, 6.15, 6.95], "PBEsol": [5.98, 5.98, 6.81], "LDA": [6.27, 6.27, 7.06]}, "along b (the most polarisable axis in PBEsol)": {"static_permittivity's_numerical_range": {"r²SCAN+rVV10": [66.2, 73.8], "PBEsol": [59.6, 63.6], "LDA": [71.3, "no upper bound"]}, "permittivity_between_fields_of_±1_MV_per_cm": {"r²SCAN+rVV10": 68.9, "PBEsol": 60.5, "LDA": 77.5}, "polarisation_gained_in_each_field_uC_per_cm2": {"r²SCAN+rVV10": [5.97, 6.05], "PBEsol": [5.3, 5.24], "LDA": [6.68, 6.87]}, "energy_stored_in_each_field_J_per_cm3": {"r²SCAN+rVV10": [2.98, 3.03], "PBEsol": [2.63, 2.58], "LDA": [3.01, 3.18]}}, "soft_mode_along_a_b_c_per_cm": {"r²SCAN+rVV10": [177, 177, 115], "PBEsol": [177, 177, 115], "LDA": [8, 8, 117]}, "its_share_of_the_ions'_permittivity": {"r²SCAN+rVV10": [0.59, 0.59, 0.23], "PBEsol": [0.62, 0.62, 0.25], "LDA": [0.6, 0.6, 0.18]}, "the_cell's_lowest_and_highest_optical_vibration_per_cm": {"PBEsol": [36, 808]}, "gap_eV": {"r²SCAN+rVV10": 2.55, "PBEsol": 2.25, "LDA": 2.13, "HSE06": 3.74, "dielectric-dependent hybrid": 3.6}, "dielectric-dependent_hybrid's_share_of_exact_exchange": 0.156, "space_group": {"r²SCAN+rVV10": "Cm, whose arrangement is itself polar", "PBEsol": "Cm, whose arrangement is itself polar", "LDA": "Cm, whose arrangement is itself polar"}, "a_b_c_A": {"r²SCAN+rVV10": [4.682, 4.682, 3.029], "PBEsol": [4.71, 4.71, 3.016], "LDA": [4.637, 4.637, 2.997]}, "angles_deg": {"r²SCAN+rVV10": [89.8, 89.8, 87.1], "PBEsol": [89.8, 89.8, 86.4], "LDA": [89.8, 89.8, 87.5]}, "volume_per_formula_unit_A3": {"r²SCAN+rVV10": 33.16, "PBEsol": 33.39, "LDA": 32.2}, "mean_polar_shift_of_Ti_along_a_b_c_A": {"r²SCAN+rVV10": [0.051, 0.051, 0.004], "PBEsol": [0.058, 0.058, 0.004], "LDA": [0.042, 0.042, 0.005]}, "polarisation_of_the_ions'_shifts_by_formal_charges_uC_per_cm2": {"r²SCAN+rVV10": 12.9, "PBEsol": 14.9, "LDA": 11.1}, "what_explains_them_in_r²SCAN+rVV10": {"by_element": {"Ti": {"mean_bond_A": 1.934, "shortest_bond_A": 1.822, "coordination": 5.4, "largest_shift_A": 0.28, "mean_PBEsol_born_charge_along_a_b_c_e": [5.66, 5.66, 6.65]}, "Dy": {"mean_bond_A": 2.203, "shortest_bond_A": 2.165, "coordination": 6.0, "largest_shift_A": 0.04, "mean_PBEsol_born_charge_along_a_b_c_e": [4.33, 4.33, 5.04]}, "O": {"largest_shift_A": 0.27, "mean_PBEsol_born_charge_along_a_b_c_e": [-2.83, -2.83, -3.31]}, "F": {"largest_shift_A": 0.06, "mean_PBEsol_born_charge_along_a_b_c_e": [-1.55, -1.55, -2.0]}}, "framework's_bonds": {"ideal": 48, "lost": 0, "new": 0}, "valence_edge": {"over_the_mean_potential_at_the_oxygen_cores_eV": 122.6, "elements'_shares": {"O": 0.97}}, "conduction_edge": {"over_the_mean_potential_at_the_oxygen_cores_eV": 125.15, "elements'_shares": {"Ti": 0.95}}}, "changes": {"from": "rutile TiO₂, stress-free", "1000 over the mean static permittivity": {"r²SCAN+rVV10": 11.8, "PBEsol": 14.2, "LDA": 5.2, "methods_agree_on_the_sign": "yes", "note": "In the LDA this change is only an estimate, since a direction in this cell is too flat to resolve. With a force constant of 0.02 eV/Å² there, 1000 over that cell's permittivity is 9.3, but it could be from 0 to 14.7."}, "the permittivity between fields of ±1 MV/cm along the most polarisable axis": {"r²SCAN+rVV10": -235.1, "PBEsol": -354.5, "LDA": -194.5, "methods_agree_on_the_sign": "yes"}, "the gap, in eV": {"r²SCAN+rVV10": 0.34, "PBEsol": 0.38, "LDA": 0.29, "HSE06": 0.34, "dielectric-dependent hybrid": 0.6, "methods_agree_on_the_sign": "yes"}}, "r²SCAN+rVV10_structure": {"cell_A": [[4.797, 4.797, 0.013], [4.563, -4.563, 0.0], [-4.689, -0.126, -6.065]], "fractional_positions": {"Ti": "0.4068 0.8833 0.7667; 0.1389 0.6305 0.2611; 0.8669 0.3631 0.7262; 0.6229 0.1229 0.2457; 0.0177 0.9949 0.9898; 0.7835 0.7485 0.4970; 0.4620 0.5049 0.0099", "Dy": "0.2532 0.2502 0.5005", "O": "0.3892 0.1906 0.7916; 0.3892 0.6010 0.7916; 0.0561 0.7482 0.4963; 0.4305 0.7506 0.5013; 0.0987 0.3135 0.2085; 0.0987 0.8951 0.2085; 0.1873 0.4996 0.9993; 0.8724 0.0653 0.7412; 0.8724 0.6759 0.7412; 0.5717 0.2496 0.4993; 0.9292 0.2498 0.4996; 0.6276 0.4353 0.2587; 0.3076 0.0048 0.0097; 0.6935 0.0038 0.0077; 0.6276 0.8234 0.2587", "F": "0.7964 0.4949 0.9898"}}, "notes_on_the_results": {"doubts": ["In the LDA a vibration that carries a dipole is so soft that the static permittivity along b (the most polarisable axis in PBEsol) is uncertain by more than 20%.", "In the LDA the cell is polar, so its permittivity may be a frozen ferroelectric's, and far from that at room temperature.", "In the LDA a vibration is so flat that the space group, and the directions of any tilts or polarisation, aren't settled."]}, "run_times": ["a search with the learned potential PET-MAD, 3 runs (24 atoms): 88 to 140 s each on 16 vCPUs (AMD EPYC, Intel Xeon).", "a search with the learned potential PET-MAD, 3 runs (24 atoms): 135 to 292 s each on 32 vCPUs (AMD EPYC, Intel Xeon).", "PBEsol relaxation in VASP, 19 runs (24 atoms): 53 to 1,254 s each on 16 vCPUs (AMD EPYC, Intel Xeon).", "PBEsol forces on displaced atoms in VASP, 12 runs (24 atoms): 800 to 1,357 s each on 16 vCPUs (AMD EPYC, Intel Xeon).", "r²SCAN+rVV10 relaxation in VASP, 6 runs (24 atoms): 378 to 1,310 s each on 16 vCPUs (AMD EPYC, Intel Xeon).", "PBEsol permittivity and Born charges by perturbation theory in VASP, 3 runs (24 atoms): 544 to 1,235 s each on 16 vCPUs (AMD EPYC).", "r²SCAN+rVV10 forces on displaced atoms in VASP, 11 runs (24 atoms): 514 to 1,423 s each on 16 vCPUs (AMD EPYC, Intel Xeon).", "LDA relaxation in VASP, 5 runs (24 atoms): 155 to 646 s each on 16 vCPUs (AMD EPYC).", "LDA forces on displaced atoms in VASP, 6 runs (24 atoms): 279 to 1,022 s each on 16 vCPUs (AMD EPYC, Intel Xeon).", "r²SCAN+rVV10 relaxation under constant forces in VASP, 2 runs (24 atoms): 1,278 to 1,719 s each on 16 vCPUs (AMD EPYC).", "r²SCAN+rVV10 levels on a fine mesh in VASP (24 atoms): 576 s on 16 vCPUs (AMD EPYC).", "PBEsol relaxation under constant forces in VASP, 2 runs (24 atoms): 293 to 345 s each on 16 vCPUs (AMD EPYC).", "PBEsol levels on a fine mesh in VASP, 4 runs (24 atoms): 313 to 444 s each on 16 vCPUs (AMD EPYC).", "LDA permittivity and Born charges by perturbation theory in VASP (24 atoms): 924 s on 16 vCPUs (AMD EPYC).", "LDA relaxation under constant forces in VASP, 2 runs (24 atoms): 331 to 508 s each on 16 vCPUs (AMD EPYC, Intel Xeon).", "LDA levels on a fine mesh in VASP (24 atoms): 287 s on 16 vCPUs (AMD EPYC).", "HSE06 single point in VASP, 3 runs (24 atoms): 571 to 703 s each on 32 vCPUs (AMD EPYC).", "dielectric-dependent hybrid single point in VASP (24 atoms): 995 s on 32 vCPUs (AMD EPYC).", "a relaxation with the learned potential PET-MAD (24 atoms): 50 s on 8 vCPUs (Intel Xeon)."]}